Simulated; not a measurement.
{"formula": "Ba3BiP", "space_group": "Pnma", "property": "electronic permittivity and Born charges", "method": {"name": "HSE06 perturbation theory, with the ions held, on the structure from r²SCAN+rVV10", "program": "dft", "known_error": "In our tests of HSE06 on 19 crystals without moments, the electronic permittivity was typically 2% from the measured one, and at worst 35% too low."}, "notes": ["The indices and the reflectance, at normal incidence, hold well below the gap and above the vibrations, and the polarisability is by Clausius and Mossotti's relation. A single permittivity is a mean over directions, and the single index and the reflectance follow from the mean electronic permittivity. The principal indices are listed lowest first, and the birefringence is their spread.", "Tensors have x along a and y in the plane of a and b, and a Born tensor is that of the atom at its site's listed position, with a row for each direction of the field. An element's sites are numbered in the structure's order.", "The structure's stability wasn't tested in HSE06.", "The values leave out spin–orbit coupling."], "caution": "Some of these results are doubtful; see the notes after them.", "structure": {"cell": {"a": 8.824, "b": 11.883, "c": 8.239}, "sites": [["Ba", "4c", 0.0473, 0.25, 0.1125], ["Ba", "8d", 0.1937, 0.0573, 0.6896], ["Bi", "4c", 0.427, 0.25, 0.9758], ["P", "4a", 0, 0, 0]], "relaxed_in": "r²SCAN+rVV10", "starting_structure": "a guess, made by putting other elements into another crystal's structure, and relaxing or resizing it with learned potentials"}, "values": {"electronic_permittivity": 7.65, "refractive_index": 2.76, "principal_refractive_indices": [2.731, 2.747, 2.816], "birefringence": 0.085, "reflectance_below_the_gap": 0.22, "electronic_polarisability_Å3_per_formula_unit": 35.5, "electronic_permittivity_tensor": [[7.93, 0, 0], [0, 7.55, 0], [0, 0, 7.46]], "born_charges_e": [{"site": "Ba1", "mean": 2.16, "tensor": [[2.02, 0, -0.37], [0, 2.46, 0], [-0.29, 0, 1.99]]}, {"site": "Ba2", "mean": 2.24, "tensor": [[2.44, 0.06, -0.23], [-0.02, 2.09, 0.46], [-0.1, 0.4, 2.2]]}, {"site": "Bi", "mean": -3.02, "tensor": [[-3.17, 0, -0.12], [0, -2.98, 0], [0.17, 0, -2.91]]}, {"site": "P", "mean": -3.62, "tensor": [[-3.73, -0.27, 0.21], [-0.33, -3.66, -0.12], [-0.18, 0.43, -3.48]]}]}, "ground_state": {"method": "r²SCAN+rVV10", "program": "dft", "energy_above_hull_meV_per_atom": 0, "magnetic_order": "none"}, "notes_on_the_results": {"notes": ["Those differ slightly, which adds to the error of any difference between the runs, and can by itself fail a check.", "The field's k-mesh was a little too coarse. So HSE06's response is corrected by two thirds of the change that r²SCAN shows from that mesh to a converged one, since HSE06's electronic permittivity changed by about that share in our tests. Uncorrected, the mean electronic permittivity is 7.50.", "Where the gap without exact exchange is narrow or closed, as it is here, HSE06's electronic permittivity can be far off.", "The remaining notes are on the crystal's structure and ground state.", "Learned potentials relaxed some other structures of this formula and put them higher, and DFT didn't calculate them, so one may still be lower.", "Spin–orbit coupling narrows the gap in r²SCAN+rVV10 little, if at all. In our tests on such compounds of Pb, Bi or Po, that gap was typically 20 to 30% narrower than HSE06's, which may itself be too wide."]}, "run_times": {"this_property": ["HSE06 single point (20 atoms, 12 k-points): 72 s on 16 vCPUs (Intel Xeon).", "HSE06 DFPT permittivity and Born charges with their ground state (20 atoms, 12 k-points): 51 min on 32 vCPUs (Intel Xeon).", "r²SCAN DFPT permittivity and Born charges with their ground state (20 atoms, 12 k-points): 4.1 min on 16 vCPUs (Intel Xeon).", "r²SCAN DFPT permittivity and Born charges with their ground state (20 atoms, 36 k-points, further k-points of its own for the field's response): 94 s on 16 vCPUs (AMD EPYC).", "Together these used 29 vCPU-hours."]}}